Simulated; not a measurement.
{"fragment": "HCl", "formula": "HCl", "face": "tetragonal MoSi₂(112)", "about": "Part of a network of reactions for the thermal atomic layer deposition of MoSi2 on itself. The slab was cut from the crystal at rev-vdW-DF2's lattice (a = 3.215, c = 7.867 Å), and is 8.3 Å thick, with its lowest 57% of atoms held and Si outermost. In rev-vdW-DF2 it had the lowest surface energy of 19 endings of 9 low-index faces that aren't polar, each in its smallest cell, at chemical potentials midway between those of the film's equilibria with its two neighbouring solids. In rev-vdW-DF2's tests of this slab with Cl, CO and an adatom, a finer k-mesh than the energies' moved an energy of adsorption by up to 0.02 eV (1.8%), a wider cell (where the site was the same) by 0.03 eV (2.3%), and more held layers by 0.09 eV (7.4%), where the percentages are of those energies' mean size. Its outer atoms shift off their symmetric places, in patterns that lie within 0.02 eV a cell of one another. The film is taken to be this form of the crystal, though it may grow in another, or be amorphous.", "method": "Plane-wave PAW DFT. rev-vdW-DF2 made the structures and vibrations, from starts that learned potentials proposed, and r²SCAN+rVV10, optB88-vdW and RPBE are single points on those structures. optB88-vdW is close kin to rev-vdW-DF2, so their agreement shows little, and RPBE has no dispersion, so it binds large fragments too weakly. A star marks what is adsorbed. Each fragment is alone in its cell on a clean face, where a film that grows is crowded and rough. Energies are electronic, with no zero-point energy unless they say so. The slab is Mo24Si60, with its lowest 48 atoms held, in a cell of 1.24 nm² by 25 Å, with a dipole correction. Its k-mesh is 2×2 shifted for structures and 3×3 for energies, which are extrapolated from a Gaussian smearing of 0.2 eV. Each energy had a search for lower electronic states. rev-vdW-DF2's also tested for a magnet, and the other methods have spin only where it found one. Free molecules and solids were relaxed in rev-vdW-DF2 too, in cells and meshes of their own, and each method has one cutoff for them and the slab. Atoms count as bonded within 1.22 times the sum of their covalent radii plus 0.1 Å, and hollows of different stacking aren't told apart. Wavenumbers are with the slab held still, so by the reduced mass the stretch of a bond to one of its atoms is too low, by up to about half where that atom is much the lighter.", "search": "The learned potential PET-MAD relaxed 32 starts, which were made by docking it at random sites. It then tried 16 changes to the lowest. Another learned potential relaxed 48 more starts. DFT relaxed 4 of the proposed structures.", "known_errors": ["Against 9 binding energies of H, O and small molecules on Ru, Rh and Ir, derived from measurements, the mean absolute error was 0.33 eV (29% of the mean size) in rev-vdW-DF2, 0.49 (43%) in r²SCAN+rVV10, 0.33 (29%) in optB88-vdW and 0.29 (25%) in RPBE. In rev-vdW-DF2, all of them were too strong. RPBE's error is mostly that of NH₃ and two alkanes, which it binds too weakly or not at all. In rev-vdW-DF2, 7 differences between them of over 0.2 eV (0.61 on average) were 25% off, and 100% had the right sign. So rev-vdW-DF2 missed our pass mark (0.2 eV and 25%, with differences under 50% off and 85% right in sign). Trends between faces are barely tested. No measured case had a halogen, a precursor or a large ligand, or was on Mo or a compound.", "A random 75 early fragments were searched again, about three times as hard and from another seed. In rev-vdW-DF2 that found a state over 0.1 eV lower (3% of a mean formation energy) in 6 of them, by at most 0.8 eV. The larger ones among them had had about 50 to 65 starts on PET-MAD, where later ones have 112."], "first_starts_that_became_something_else_on_PET-MAD": {"Cl* + H*": 2}, "adsorption_energy_eV": {"reaction": "HCl(g) → HCl*", "rev-vdW-DF2": -0.27, "r²SCAN+rVV10": -0.29, "optB88-vdW": -0.3, "RPBE": 0.01, "range": "0.31 eV, 143% of their mean size (0.03 eV without RPBE)", "signs": "too near zero to tell"}, "desorption": {"about": "Whole, by detailed balance with an ideal gas, assuming that every collision sticks with no barrier, on 15 sites a nm². It may react sooner. The adsorbate's atoms vibrate harmonically on a rigid slab, with imaginary modes and those under 50 cm⁻¹ raised to that, which understates the entropy of what is loosely bound.", "°C": [200, 300, 400], "rev-vdW-DF2_zero_point_change_on_adsorbing_eV": 0.02, "free_energy_of_adsorption_at_10_Pa_eV": {"rev-vdW-DF2": [0.69, 0.88, 1.08], "r²SCAN+rVV10": [0.67, 0.87, 1.06], "optB88-vdW": [0.66, 0.85, 1.04]}, "log10_rate_constant_per_s": {"rev-vdW-DF2": [11.5, 11.9, 12.1], "r²SCAN+rVV10": [11.3, 11.7, 12.0], "optB88-vdW": [11.1, 11.6, 11.9], "range": [0.4, 0.3, 0.2]}, "unbound_at_this_structure_or_too_weakly_bound_for_a_rate_in": ["RPBE"]}, "in_rev-vdW-DF2": {"bonded": "no bond to the slab", "bonds_to_the_slab_Å": "none, and the nearest contact is 2.63 Å", "own_bonds_Å": {"Cl1–H2": 1.31}, "bader_charge_e": -0.08, "bader_charges_e": {"Cl1": -0.34, "H2": 0.26}, "work_function_eV": {"clean": 4.58, "with_it": 4.85}, "largest_move_of_a_slab_atom_Å": 0.05, "wavenumbers_cm-1": "20 36 66 250 309 2506", "poses_and_their_eV_above_it_on_the_structures_mesh": [["no bond to the slab", 0.0], ["no bond to the slab", 0.02]], "structure_Å": "Cl1 0.00 0.00 2.79; H2 0.40 -0.70 1.75"}, "run_times": ["a search for a fragment's poses with the learned potential PET-MAD (86 atoms): 168 s on 16 vCPUs (AMD EPYC).", "relaxations with a learned potential, and not DFT (86 atoms): 4 s on one shared H100.", "rev-vdW-DF2 relaxation of a slab, 5 runs (84 to 86 atoms): 23 to 148 s each on 16 vCPUs (AMD EPYC).", "rev-vdW-DF2 single point on a slab, with a search for lower electronic states, 3 runs (84 to 86 atoms): 16 to 214 s each on 16 vCPUs (AMD EPYC).", "r²SCAN+rVV10 single point on a slab, with a search for lower electronic states, 2 runs (84 to 86 atoms): 92 to 120 s each on 16 vCPUs (AMD EPYC).", "optB88-vdW single point on a slab, with a search for lower electronic states, 2 runs (84 to 86 atoms): 29 to 41 s each on 16 vCPUs (AMD EPYC).", "RPBE single point on a slab, with a search for lower electronic states, 2 runs (84 to 86 atoms): 26 to 41 s each on 16 vCPUs (AMD EPYC).", "rev-vdW-DF2 force constants of an adsorbate by finite differences in the DFT code (86 atoms): 165 s on 16 vCPUs (AMD EPYC)."]}